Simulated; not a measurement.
{"formula": "Mg2PaN3", "space_group": "Immm", "property": "band gap", "method": {"name": "HSE06, without phonons or spin–orbit coupling, but for the values that name the coupling", "program": "dft", "known_error": "In our three tests on gaps that end in an empty f level, HSE06 without spin–orbit coupling lay 0 to 1.1 eV above the measured optical gap."}, "notes": ["The change that spin–orbit coupling makes to the gap is from HSE06 made self-consistent with it.", "Coordinates of k are in the reciprocal axes of the conventional cell.", "The remaining notes are on the crystal's structure and ground state.", "Few compounds of Pa have been made, so a missing competing phase is likelier than usual."], "structure": {"cell": {"a": 3.411, "b": 4.512, "c": 9.736}, "sites": [["Mg", "4i", 0, 0, 0.3283], ["Pa", "2a", 0, 0, 0], ["N", "2d", 0.5, 0, 0.5], ["N", "4j", 0.5, 0, 0.1602]], "relaxed_in": "r²SCAN", "starting_structure": "a guess, made by putting other elements into another crystal's structure, and relaxing or resizing it with learned potentials"}, "values": {"band_gap_eV": 3.1, "gap_type": "indirect", "valence_top_at": "zone-boundary point k = (0.5, 0, 0.5)", "conduction_bottom_at": "zone-boundary point k = (0, 0, 1)", "least_direct_gap_eV": 3.22, "least_direct_gap_at": "zone-boundary point k = (0.5, 0, 0.5)", "band_gap_with_spin_orbit_eV": 2.89, "least_direct_gap_with_spin_orbit_eV": 3.01}, "ground_state": {"method": "r²SCAN", "program": "dft", "energy_above_hull_meV_per_atom": 0, "band_gap_eV": 1.98, "band_gap_with_spin_orbit_eV": 1.78, "magnetic_order": "none"}, "run_times": {"this_property": ["HSE06 single point with band energies, 2 runs (6 atoms): 9 s (48 k-points, bands at 1 k-point) and 49 s (135 k-points, bands at 11 k-points) on 16 vCPUs.", "HSE06+SOC single point with band energies (6 atoms, 48 k-points, bands at 1 k-point): 42 s on 16 vCPUs (Intel Xeon).", "Together these used 27 vCPU-minutes."]}}